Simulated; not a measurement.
{"formula": "Au2ZnIn2", "space_group": "Pmmn", "property": "optical response and colour of a metal", "method": {"name": "r²SCAN", "program": "dft", "known_error": "In our tests on 21 metals, its reflectance near 633 nm missed the measured one by 4 percentage points in the median, but by 19 to 28 in copper, TiN and AuAl₂, and in an earlier test by 38 in VN."}, "notes": ["The spectrum is that of independent particles, without local fields or spin–orbit coupling. The free electrons' damping isn't calculated, but taken as 0.1 eV. The transitions between bands are smeared by 0.1 eV, and their lifetimes, which would smooth peaks and dips, are left out.", "A reflectance is a flat surface's at normal incidence, and the colour is that of its mirror reflection in daylight. They and ε are means over polarisations. The film is free-standing and has that mean ε, and the sunlight is AM1.5G. The sphere is far smaller than the wavelength, and a value for a range is a mean over photon energy. The dip is the lowest clear local minimum from 390 to 750 nm, and its place is only rough.", "r²SCAN puts the filled d bands of Au too high, so any transitions from them begin too low, in a true metal by some tenths of an eV.", "The lowest plasmon is taken as the first energy at which ε₁ rises through zero with an ε₂ under 2, or under 5 if that zero is sharp. The strongest peak of energy loss can lie far higher. Over 8 eV ε₁ often grazes zero, so the plasmon can be many eV wide, and another zero could have counted. Its energy hasn't been tested against measurement."], "values": {"unscreened_plasma_energy_of_free_electrons_eV": 7.05, "least_unscreened_plasma_energy_over_polarisations_eV": 6.03, "polarisation_of_plasmon_and_onset": "along b", "lowest_plasmon_eV": 10.83, "interband_onset_eV": null, "reflectance_percent": {"450 nm": 69, "550 nm": 68, "633 nm": 73, "650 nm": 73}, "permittivity_at_633_nm": {"ε1": -17, "ε2": 21}, "dip_in_reflectance": {"wavelength_nm": 490, "reflectance_percent": 66}, "interband_ε2": {"0.5 eV": 49, "0.75 eV": 35, "1 eV": 31, "1.25 eV": 32, "1.5 eV": 29, "2 eV": 20, "3 eV": 11, "5 eV": 3.0}, "plasmonic_quality_−ε1/ε2_at_633_nm": 0.77, "colour_CIELAB": {"L*": 86, "a*": 4, "b*": 0, "C*": 4}, "sunlight_absorbed_by_an_opaque_piece_percent": 25, "daylight_through_a_10_nm_film_percent": 20, "width_of_hyperbolic_range_eV": 0.0, "absorption_of_a_small_sphere_in_water_um2_per_um3": {"400 to 700 nm": 12, "700 to 1350 nm": 3.2}, "mean_interband_ε2_from_800_to_2500_nm": 34}, "structure": {"origin_choice": 2, "cell": {"a": 4.531, "b": 4.698, "c": 9.596}, "sites": [["Au", "2a", 0.25, 0.25, 0.0106], ["Au", "2a", 0.25, 0.25, 0.6705], ["Zn", "2b", 0.25, 0.75, 0.1691], ["In", "2b", 0.25, 0.75, 0.4953], ["In", "2b", 0.25, 0.75, 0.8223]], "relaxed_in": "r²SCAN", "starting_structure": "a calculated one from the Alexandria database"}, "ground_state": {"method": "r²SCAN", "program": "dft", "energy_above_hull_meV_per_atom": 55, "magnetic_order": "none"}, "notes_on_the_results": {"notes": ["The free electrons' plasma energy is 7.05 eV (7.5 along a, 7.5 along b and 6.0 along c). The plasmon is given for light polarised along b, where the crystal conducts best. With the transitions between bands, the lowest plasmon lies at 10.83 eV, where that polarisation's ε₁ rises through zero and ε₂, with the free electrons' part, is 1.4.", "For light polarised along b, the ε₂ of the transitions between bands is already over 1 at 0.3 eV, the lowest energy that is looked at, so no onset is given. A clear window, in which it stays under 1 just above the plasmon, is looked for only where the plasmon lies under 5 eV.", "At 633 nm, depending on the polarisation, it reflects 72% along a, 77% along b and 70% along c, a contrast of 7 points.", "The absorption of a small sphere of it in water has no strong, clear peak between 0.5 and 5 eV, but rises to 172 μm² per μm³ by 5 eV. The sphere's plasmon needs ε₁ near −3.5 and a small ε₂."]}, "run_times": {"this_property": ["r²SCAN single point with independent-particle optics (10 atoms, 294 k-points, 147-point k-mesh for the optics, 137 bands, k·p interpolation between the k-points): 1.8 min on 4 vCPUs (Intel Xeon)."]}}